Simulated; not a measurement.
{"formula": "La3Os", "space_group": "Pnma", "property": "orbital make-up of the electronic states", "method": {"name": "r²SCAN, with Löwdin's projections of the states", "program": "our DFT code", "known_error": "In our tests on 61 crystals, our DFT code and VASP agreed within 0.05 eV on a centre and 1 point on a share nine times in ten, but another choice of orbitals often changes a share by 10 to 60% of itself, and typically moves a centre by 0.1 eV, or by 0.3 for an early metal's d and 0.7 for a metal's p."}, "notes": ["Our DFT code projects the states on free atoms' orbitals, made orthogonal by Löwdin's method, and our own script averages over energy, so counts and shares are approximate.", "A shell's centre is the mean energy of the middle 80% of its filled states, over all its element's atoms, and its marks are the means around their 10% and 90% points. Its count includes its share of the bonds, so a formally empty shell has one too.", "Energies are from the Fermi level, and states are counted down to −12 eV, or −17 for La 5d. A shell may have gaps between its marks, so its centre is a mean and needn't be a level. Weight in a distant band can pull a mark far out, and the centre too.", "Densities of states are of both spins, and are converged to about 5%, except beside narrow peaks and in dips. Those at the Fermi level are averaged over about 0.1 eV, so beside a steep edge they take in its tail.", "The rest of the states lies in shells that aren't named, such as most elements' outer s, or in no orbital, as between the atoms. Most metals' empty p shells aren't projected on, so their neighbours' counts and shares take in part of that weight.", "The d shell of La is wide enough to take in part of the neighbours' states, so its weight in the filled states and at the Fermi level can be too high.", "The f shell of La is empty in the free atom, so its count is mixed in from other states, and its weight in the filled states and at the Fermi level depends much on the projection.", "These states are calculated without spin–orbit coupling, which would split Os 5d."], "structure": {"cell": {"a": 7.384, "b": 9.979, "c": 6.811}, "sites": [["La", "4c", 0.0674, 0.25, 0.1385], ["La", "8d", 0.1628, 0.0683, 0.6728], ["Os", "4c", 0.389, 0.25, 0.9511]], "relaxed_in": "r²SCAN", "starting_structure": "a calculated one from the Materials Project"}, "values": {"filled_shells": {"La 5d": {"electrons_per_atom": 2.2, "centre_eV": -1.61, "lower_mark_eV": -3.1, "upper_mark_eV": -0.3}, "La 4f": {"electrons_per_atom": 0.2, "centre_eV": -1.59, "lower_mark_eV": -2.6, "upper_mark_eV": -0.2}, "Os 5d": {"electrons_per_atom": 7.0, "centre_eV": -2.11, "lower_mark_eV": -2.7, "upper_mark_eV": -1.3}}, "states_at_the_fermi_level_per_eV_per_atom": 1.11, "mean_states_per_eV_per_atom_in_ranges_from_the_fermi_level": {"−1.5 to 0 eV": 0.83, "−0.3 to 0 eV": 0.91, "0 to 0.3 eV": 1.25, "0 to 1.5 eV": 1.3}, "shares_at_the_fermi_level_percent": {"La 5d": 70, "Os 5d": 9, "La 4f": 6, "the rest": 14}, "states_at_the_fermi_level_per_eV_per_atom_of_its_element": {"La 5d": 1.04, "La 4f": 0.096, "Os 5d": 0.41}}, "ground_state": {"method": "r²SCAN", "program": "our DFT code", "energy_above_hull_meV_per_atom": 22, "magnetic_order": "none"}, "notes_on_the_results": {"notes": ["Within 1.5 eV of the Fermi level the density of states, per eV and atom and averaged over about 0.1 eV, is highest (1.85) at the upper end of that range. Within 1.5 eV of the Fermi level it is lowest (0.60) at −1.45 eV."]}, "run_times": {"this_property": ["Our DFT code, r²SCAN single point with density of states (16 atoms, 100 k-points, 630-point k-mesh for the density of states): 82 s on 16 vCPUs (AMD EPYC)."]}}